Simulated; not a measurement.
{"formula": "Ba2Cu2Te4O11Br2", "space_group": "P-1", "property": "refractive index and optical absorption", "method": {"name": "r²SCAN by independent particles, moved to HSE06's gap, without excitons, local fields, phonons or spin–orbit coupling", "program": "dft", "known_error": "We have no test on magnets, and in our tests on 54 other crystals with direct gaps over 1.2 eV, it missed the refractive index measured below the gap by 3% on average."}, "notes": ["The onsets share the error of HSE06's gap. In our tests on nine magnetic oxides of copper, HSE06's gap was always wider than the measured one, by 1.4 eV on average.", "The remaining notes are on the crystal's structure and ground state.", "r²SCAN can choose the wrong magnetic order, or give one to a crystal that really has none."], "caution": "Some of these results are doubtful; see the notes after them.", "values": {"refractive_index_at_long_wavelengths": 2.01, "electronic_permittivity": 4.02, "refractive_index_at_589_nm": 2.07, "refractive_index_at_589_nm_by_polarisation": {"perpendicular to the ab plane": 1.94, "at 36° from a": 2.1, "at 54° from b": 2.16}, "birefringence_at_long_wavelengths": 0.178, "birefringence_at_589_nm": 0.221, "abbe_number": 20, "onset_of_direct_absorption_at_1_per_μm_eV": 3.21, "onset_above_band_gap_eV": 0.22, "onset_of_direct_absorption_at_10_per_μm_eV": 3.53, "direct_absorption_at_589_nm_per_μm": 0, "efficiency_of_an_ideal_solar_cell_0.5_μm_thick_by_direct_absorption_percent": 3.2}, "structure": {"cell": {"a": 9.292, "b": 9.295, "c": 9.557, "alpha": 99.55, "beta": 99.48, "gamma": 108.4}, "sites": [["Ba", "2i", 0.232, 0.482, 0.431], ["Ba", "2i", 0.2652, 0.0176, 0.5699], ["Cu", "2i", 0.0498, 0.2996, 0.6976], ["Cu", "2i", 0.4519, 0.2021, 0.3039], ["Te", "2i", 0.0431, 0.0674, 0.2165], ["Te", "2i", 0.2036, 0.6955, 0.7988], ["Te", "2i", 0.3152, 0.793, 0.2134], ["Te", "2i", 0.4438, 0.4587, 0.8044], ["Br", "2i", 0.1114, 0.3582, 0.0511], ["Br", "2i", 0.3309, 0.0839, 0.9503], ["O", "2i", 0.0076, 0.077, 0.6654], ["O", "2i", 0.0384, 0.7987, 0.6759], ["O", "2i", 0.0722, 0.5065, 0.6662], ["O", "2i", 0.1722, 0.7392, 0.3302], ["O", "2i", 0.2455, 0.1766, 0.3364], ["O", "2i", 0.2587, 0.322, 0.672], ["O", "2i", 0.3255, 0.7605, 0.6652], ["O", "2i", 0.3459, 0.5994, 0.8874], ["O", "2i", 0.4265, 0.9936, 0.3314], ["O", "2i", 0.4491, 0.7078, 0.3124], ["O", "2i", 0.4872, 0.4239, 0.33]], "relaxed_in": "r²SCAN", "starting_structure": "a calculated one from the Materials Project"}, "ground_state": {"method": "r²SCAN", "program": "dft", "energy_above_hull_meV_per_atom": 0, "magnetic_order": "ferrimagnetic"}, "notes_on_the_results": {"notes": ["Every transition is moved up by 1.58 eV, which makes the least direct gap 3.00 eV, as in HSE06. That is also its band gap, to within 0.02 eV.", "The transition across r²SCAN's least direct gap, at Γ, is weak: its Kane energy 2|p|²/m is 0.04 eV, as a mean over polarisations. That is summed over the 2 transitions within about 0.03 eV of the lowest. The first transition at that point whose mean Kane energy is 1 eV or more lies 1.98 eV higher.", "Some polarisation reaches 1 per μm at 3.05 eV, and at 3.26 eV all of them do, a spread of 0.21 eV. The first polarisation lies at 37° from c and the last at 49° from a, 79° apart.", "Up to 10 eV, the mean ε₂, smoothed by 0.1 eV, has peaks of 0.96 at 3.6 eV, 5.0 at 7.0 eV and 4.1 at 9.0 eV.", "Sunlight (AM1.5G) offers 1.9 mA/cm² above the band gap of 2.99 eV, of which a film 500 nm thick on a mirror, with no reflection at its front, absorbs 1.3. With only the radiative loss of a perfect absorber with that gap, a film's efficiency would be 3.2%. That is as uncertain as the absorption near the edge.", "The shift exceeds the gap that it corrects, so the strength of the absorption near the edge is uncertain. Where that absorption is strong, the index is uncertain too, even at long wavelengths. In a magnet one shift for all transitions is crude, and those within an ion's own shell, which colour many such crystals, are missing. Local fields, which are strong in a molecule or a molecular ion, would lower the index most along its bonds, and can halve the birefringence. If p, d or f levels of Te form a band edge, spin–orbit coupling mixes them, which can brighten a weak or forbidden transition, though not one that parity forbids, and can shrink the spread between polarisations.", "The remaining notes are on the crystal's structure and ground state.", "Its opposed Cu moments are equal, as in an antiferromagnet, and it counts as ferrimagnetic only because no symmetry relates their sites.", "Without a U, the gap in r²SCAN of a compound with moments on an open d shell can be several times too narrow."]}, "run_times": {"this_property": ["HSE06 single point with band energies (42 atoms, 8 k-points, bands at 6 k-points, spin-polarised): 86 s on 32 vCPUs (AMD EPYC).", "r²SCAN single point with independent-particle optics (42 atoms, 4×4×4 k-mesh, 370 bands, k·p interpolation between the k-points, spin-polarised): 5.5 min on 16 vCPUs (AMD EPYC).", "r²SCAN single point with independent-particle optics (42 atoms, 4×4×4 k-mesh, 1 k-point for the optics, 77 empty bands, spin-polarised): 4.2 min on 16 vCPUs (AMD EPYC).", "Together these used 3.4 vCPU-hours."]}}